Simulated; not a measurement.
{"formula": "Ba2GdFeO6", "space_group": "Fm-3m", "property": "Mössbauer parameters", "of": {"nucleus": "155Gd"}, "method": {"name": "r²SCAN", "program": "dft", "known_error": "In our tests its isomer shifts missed 17 measured ones by 0.02 mm/s on average, of a range of 0.7."}, "notes": ["The parameters are for atoms at rest. Velocities are for the γ ray of 86.5 keV. They are calculated without the U, on the structure and in the magnetic order that r²SCAN+U gave. The coupling is eQVzz, for the ground level's tabulated quadrupole moment Q of +1270 mb (Stone, IAEA, INDC(NDS)-0833, 2021).", "The isomer shift is against a source in SmPd₃, from the density at the nucleus by a straight line that is fitted to the measured shifts of 17 sites. Thirteen of those sites are in closely related silicides, and none is in an oxide. In our tests on three metals, Vzz was 0.4 to 1.6 times the measured one.", "Spin–orbit coupling is left out, which can move the gradients at and beside Gd. In our tests it moved some heavy elements' by next to nothing, and Bi's in Bi₂Se₃ by over half.", "The gradients are those of the magnetic state, whose order, uneven filling of the orbitals or slight distortion can give a site a gradient or an asymmetry that the structure's symmetry forbids.", "The remaining notes are on the crystal's structure and ground state.", "In our tests on oxides, the gap in r²SCAN with a U missed measured ones by 0.5 eV on average, and was about as often too wide as too narrow.", "r²SCAN+U can choose the wrong magnetic order, or give one to a crystal that really has none."], "values": {"sites": {"Gd": {"isomer_shift_mm_per_s": 0.45, "quadrupole_coupling_mm_per_s": 0.21, "Vzz_1e21_V_per_m2": 0.48, "asymmetry": 0, "Vzz_axis": "along ⟨100⟩ (towards a neighbouring O)"}}}, "structure": {"cell": {"a": 8.251}, "sites": [["Ba", "8c", 0.25, 0.25, 0.25], ["Gd", "4a", 0, 0, 0], ["Fe", "4b", 0.5, 0.5, 0.5], ["O", "24e", 0.272, 0, 0]], "relaxed_in": "r²SCAN+U (U = 2.5 eV on Fe)", "starting_structure": "a calculated one from the Alexandria database"}, "ground_state": {"method": "r²SCAN+U", "program": "dft", "energy_above_hull_meV_per_atom": 14, "magnetic_order": "antiferromagnetic"}, "notes_on_the_results": {"notes": ["No hyperfine field is given, since in our tests at Eu and Gd its contact part was 3 to 8 times the whole measured field.", "The structure's symmetry would allow no gradient at Gd, but the magnetic order, or a distortion too slight to be shown, breaks that symmetry."]}, "run_times": {"this_property": ["r²SCAN single point (20 atoms, 36 k-points, spin-polarised): 29 s on 4 vCPUs (Intel Xeon).", "r²SCAN single point (20 atoms, 150 k-points, spin-polarised): 20 s on 16 vCPUs (Intel Xeon).", "r²SCAN single point with electric field gradients (20 atoms, 150 k-points, spin-polarised): 45 s on 16 vCPUs (Intel Xeon).", "Together these used 19 vCPU-minutes."]}}